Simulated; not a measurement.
{"formula": "InSn2Br5", "space_group": "I4/mcm", "property": "effective masses", "method": {"name": "r²SCAN+rVV10 without spin–orbit coupling or phonons, as the bare bands' conductivity masses, averaged over each edge's carriers at 300 K", "program": "The DFT code and BoltzTraP2 26.3.1", "known_error": "In our tests against HSE06 with spin–orbit coupling, r²SCAN's mean masses were 8% off for the electrons of 12 semiconductors and 13% off for the holes of nine, which were mostly too light."}, "notes": ["A carrier's mass is the harmonic mean over directions.", "The distance to the next band is the least at one k-point, among the states within 0.1 eV of the edge.", "Spin–orbit coupling on its heavy atoms can change the masses markedly.", "Values are capped at 50 mₑ. A heavier mass is only rough, and the interpolation's noise can make it far too light.", "Coordinates of k are in the reciprocal axes of the conventional cell.", "The remaining notes are on the crystal's structure and ground state.", "The gap of a halide in r²SCAN+rVV10 is typically 25 to 35% too narrow, by our tests."], "values": {"electron_mass_mₑ": 0.46, "electron_masses_by_direction_mₑ": {"in the ab plane": 0.31, "along c": "over 50"}, "electron_density_of_states_mass_mₑ": 1.2, "effective_density_of_conduction_states_at_300_K_per_cm3": 3.1e+19, "conduction_bottom_at": "zone-boundary point k = (0, 0, 1)", "distance_to_the_next_conduction_band_eV": 0.43, "hole_mass_mₑ": 1.1, "hole_masses_by_direction_mₑ": {"in the ab plane": 0.98, "along c": 1.3}, "hole_density_of_states_mass_mₑ": 4.2, "effective_density_of_valence_states_at_300_K_per_cm3": 2.1e+20, "valence_top_at": "near k = (0.63, 0.37, 0.01)", "distance_to_the_next_valence_band_eV": 0.08}, "structure": {"cell": {"a": 8.277, "c": 14.22}, "sites": [["In", "4a", 0, 0, 0.25], ["Sn", "8h", 0.1742, 0.6742, 0], ["Br", "4c", 0, 0, 0], ["Br", "16l", 0.1605, 0.6605, 0.3602]], "relaxed_in": "r²SCAN+rVV10", "starting_structure": "a calculated one from the Materials Project"}, "ground_state": {"method": "r²SCAN+rVV10", "program": "dft", "energy_above_hull_meV_per_atom": 0, "magnetic_order": "none"}, "notes_on_the_results": {"notes": ["Electrons, whose edge lies at the zone-boundary point k = (0, 0, 1): 0.31 mₑ in the ab plane and 96 along c, with a harmonic mean of 0.46. Their density-of-states mass, with all bands and valleys, is 1.15 mₑ. At the edge's own wavevector, the next band lies 0.87 eV higher. Among the states within 0.1 eV of the edge, that vertical distance falls to about 0.43 eV."]}, "run_times": {"this_property": ["r²SCAN+rVV10 single point with band energies, 6 runs (16 atoms, 3×3×3 k-mesh): from 7 s (bands at 18 k-points) to 26 s (bands at 320 k-points) on 16 vCPUs (AMD EPYC), summing to 2.1 min.", "r²SCAN+rVV10 single point with band energies (16 atoms, 3×3×3 k-mesh, bands at 1 k-point): 9 s on 4 vCPUs (AMD EPYC).", "BoltzTraP2, band interpolation and Boltzmann transport (16 atoms, 6 bands, 602 irreducible k-points): 9 s on 4 vCPUs (AMD EPYC).", "Together these used 35 vCPU-minutes."]}}